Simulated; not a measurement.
{"formula": "Na2HoWO4(PO4)", "space_group": "Ibca", "property": "lattice thermal conductivity", "of": {"temperature_K": 600}, "method": {"name": "the phonons' Boltzmann equation by relaxation times, with three-phonon and isotope scattering, and wave-like tunnelling between branches, on forces from r²SCAN", "program": "Our DFT code and phono3py 4.13, with our own scripts for the force constants", "known_error": "In our tests near 300 K, some in PBEsol, crystals that were too anharmonic for this method or had imaginary modes came out at 0.3 to 4 times the measured value."}, "notes": ["The crystal is taken as perfectly ordered, and any mixing of its elements on one kind of site, as in a solid solution, would usually lower the conductivity, and greatly if their masses differ widely.", "The 4f levels that are held in the core, which scatter phonons in a real crystal, are left out.", "Wavevectors q are in the reciprocal axes of the conventional cell.", "Our tests of these vibrations against measurement had no crystal with a partly filled 4f shell in the core.", "The values leave out spin–orbit coupling.", "The remaining notes are on the crystal's structure and ground state.", "Ho is calculated as trivalent, with its 4f electrons held in the core, so their moment and levels are left out. Its PAW file is pslibrary's, regenerated with an added f projector that was set by agreement with VASP.", "The gap in r²SCAN is usually too narrow, but the 4f levels that are left out, above all Pr's and Tb's, can really lie inside a wide gap, and make the real one narrower still.", "The ground state's values with spin–orbit coupling are our DFT code's without it, plus the changes that VASP finds in r²SCAN, since our DFT code can't add it with our PAW files that hold 4f electrons in the core."], "caution": "Some of these results are doubtful; see the notes after them.", "values": {"conductivity_W_per_m_K": null}, "structure": {"cell": {"a": 6.85, "b": 12.046, "c": 17.971}, "sites": [["Na", "16f", 0.0064, 0.053, 0.1543], ["Ho", "8d", 0.25, 0.3211, 0], ["W", "8e", 0, 0.25, 0.3223], ["P", "8d", 0.25, 0.0682, 0], ["O", "16f", 0.0397, 0.1293, 0.7684], ["O", "16f", 0.0743, 0.1479, 0.0068], ["O", "16f", 0.2114, 0.227, 0.379], ["O", "16f", 0.2399, 0.0079, 0.5684]], "relaxed_in": "r²SCAN", "starting_structure": "a calculated one from the Materials Project"}, "ground_state": {"method": "r²SCAN", "program": "our DFT code", "energy_above_hull_meV_per_atom": 24, "magnetic_order_without_4f_moments": "none"}, "notes_on_the_results": {"notes": ["The conductivity isn't settled, since the fitted force constants give imaginary phonons, among them one of 19i cm⁻¹ at the zone-boundary point q = (0, 0, 1) (in the Brillouin zone of Ibca), with 40% of its kinetic energy on W, 32% on Na and 18% on O, so the crystal may be unstable at 0 K in this method, though the error from the fit or the k-points can be as large in a soft mode.", "With the imaginary modes simply left out, phono3py gives 0.75 W/(m K) at 600 K, as a mean over directions, with principal values from 0.71 to 0.81. That is by relaxation times and tunnelling, and without four-phonon scattering. It may be far off, and counts as no value. In our test in DFT, five real crystals with modes of up to 110i cm⁻¹ came out at 0.3 to 1.9 times their measured conductivities.", "Its harmonic spectrum, by frozen waves, leaves it unsettled whether any mode is imaginary. The lowest came out at 10i cm⁻¹ at q = (1/3, 0, 1)."]}, "run_times": {"this_property": ["Drawing of randomly displaced supercells: 4 s on 4 vCPUs (AMD EPYC).", "Our DFT code, r²SCAN single point, 40 runs: from 14 s (156 atoms, 1 k-point) to 4.0 min (260 atoms, 4 k-points) on 16 vCPUs, summing to 43 min.", "Our DFT code, r²SCAN DFPT permittivity and Born charges with their ground state (52 atoms, 16 k-points): 11 min on 16 vCPUs (Intel Xeon).", "phono3py, harmonic phonons, after a fit of force constants to given forces (52 atoms, 90 q-points): 4.4 min on 16 vCPUs (AMD EPYC).", "phono3py, phonon Boltzmann transport by relaxation times with three-phonon scattering, after a fit of force constants to given forces (52 atoms, 90 q-points): 9.1 min on 16 vCPUs (AMD EPYC).", "Together these used 18 vCPU-hours."]}}